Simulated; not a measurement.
{"formula": "K3YV2O8", "space_group": "P-3m1", "property": "Seebeck coefficient against doping and temperature", "of": {"carriers": "electrons"}, "method": {"name": "Boltzmann equation at a constant relaxation time, on HSE06's bands with spin–orbit coupling, as our own script fitted them to its levels and r²SCAN's", "program": "The DFT code and BoltzTraP2 26.3.1", "known_error": "In our only tests with gaps over 1 eV in r²SCAN, on three oxides and TiCoSb, whose gaps reach 2.2 eV, it fell short of all 14 measured coefficients, typically by a third."}, "notes": ["BoltzTraP2 interpolated the bands from 109 k-points that symmetry leaves distinct, and misses further points near the edges by about 3 meV.", "Each mass is that of one parabolic band with as many electrons and the same conductivity or Seebeck coefficient.", "The values without an axis are for grains of all orientations side by side.", "While one sign of carrier conducts, the coefficient depends on how the relaxation time changes with energy, and not on its length. The second set of values has scattering in proportion to the density of states, which in doped crystals missed measurements by more, nearly always falling short, and sometimes had the wrong sign.", "Doping only moves the Fermi level in the static crystal's bands, which is crude at 10²¹ per cm³. Phonon drag and polarons are left out, and whether the crystal can be so doped or so heated isn't calculated.", "The remaining notes are on the crystal's structure and ground state.", "A real form can lie above another if it is made at high pressure or temperature. DFT can also misrank two forms, as r²SCAN puts rutile above anatase, and hcp Co above bcc.", "In a chromate or an alkali metal's vanadate, the gap in r²SCAN can be too wide, as four were by 15 to 23% in our tests."], "caution": "Some of these results are doubtful; see the notes after them.", "structure": {"cell": {"a": 5.919, "c": 7.523}, "sites": [["K", "1a", 0, 0, 0], ["K", "2d", "1/3", "2/3", 0.3178], ["Y", "1b", 0, 0, 0.5], ["V", "2d", "1/3", "2/3", 0.7608], ["O", "2d", "1/3", "2/3", 0.9794], ["O", "6i", 0.1751, 0.8249, 0.679]], "relaxed_in": "r²SCAN", "starting_structure": "a measured one from the Crystallography Open Database"}, "values": {"net_doping_per_cm3": [1e+18, 1e+19, 1e+20, 1e+21], "seebeck_coefficient_microvolt_per_K": {"300 K": [-606, -409, -222, -80], "600 K": [-709, -511, -316, -140], "900 K": [-762, -564, -366, -178]}, "seebeck_coefficient_with_scattering_by_density_of_states_microvolt_per_K": {"300 K": [-520, -324, -148, -34], "600 K": [-631, -433, -240, -77], "900 K": [-692, -494, -298, -117]}, "seebeck_coefficient_by_axis_microvolt_per_K": {"a": {"300 K": [-610, -414, -227, -85], "600 K": [-716, -518, -322, -145], "900 K": [-767, -568, -371, -181]}, "c": {"300 K": [-583, -386, -196, -36], "600 K": [-666, -468, -272, -94], "900 K": [-721, -523, -326, -142]}}, "conductivity_over_relaxation_time_1e18_per_ohm_m_s": {"300 K": [0.017, 0.17, 1.6, 13], "600 K": [0.014, 0.14, 1.3, 11], "900 K": [0.011, 0.11, 1.1, 9.4]}, "conductivity_over_relaxation_time_by_axis_1e18_per_ohm_m_s": {"a": {"300 K": [0.021, 0.21, 2.0, 18], "600 K": [0.018, 0.18, 1.7, 15], "900 K": [0.014, 0.14, 1.4, 13]}, "c": {"300 K": [0.0087, 0.086, 0.81, 4.3], "600 K": [0.0053, 0.053, 0.51, 3.3], "900 K": [0.0035, 0.035, 0.33, 2.5]}}, "fermi_level_above_the_conduction_band_bottom_eV": {"300 K": [-0.11, -0.05, 0.02, 0.13], "600 K": [-0.29, -0.17, -0.05, 0.1], "900 K": [-0.5, -0.32, -0.14, 0.06]}, "conductivity_mass_in_electron_masses": {"300 K": [1.7, 1.7, 1.7, 2.1], "600 K": [2.1, 2.1, 2.1, 2.5], "900 K": [2.6, 2.6, 2.6, 3.0]}, "seebeck_mass_in_electron_masses": {"300 K": [2.4, 2.4, 2.5, 2.8], "600 K": [2.7, 2.7, 2.7, 2.8], "900 K": [2.7, 2.7, 2.7, 2.6]}, "highest_power_factor_over_relaxation_time_1e10_W_per_m_K2_s": {"300 K": 9.8, "600 K": 23, "900 K": 30}, "doping_at_that_power_factor_per_cm3": {"300 K": 4e+20, "600 K": 8e+20, "900 K": 1e+21}, "seebeck_coefficient_at_that_power_factor_microvolt_per_K": {"300 K": -135, "600 K": -158, "900 K": -178}, "gap_of_these_bands_eV": 4.97}, "ground_state": {"method": "r²SCAN", "program": "dft", "energy_above_hull_meV_per_atom": 6, "magnetic_order": "none"}, "notes_on_the_results": {"notes": ["The bands are r²SCAN's, corrected by a fit to HSE06's own levels at 37 k-points. Near the edges the fit misses a point that is left out of it by about 5 meV, on average.", "The bands have a gap of 4.97 eV, against a gap of 3.79 eV in r²SCAN with spin–orbit coupling.", "Within 0.3 eV of their bottom, the conduction bands have minima at Γ (one valley) and at Γ (one valley, 0.02 eV higher).", "The highest power factor is sought among the dopings of 10¹⁷ to 10²¹ per cm³ that give the coefficient the carriers' own sign, and leave the Fermi level within 0.5 eV of the gap. At 900 K it is still rising at one of those limits.", "The remaining notes are on the crystal's structure and ground state.", "The crystal lies 6 meV per atom above another structure of this formula, one built by analogy with a form of K₃NdV₂O₈, in space group P2_1/m."]}, "run_times": {"this_property": ["r²SCAN+SOC single point with band energies, 4 runs (14 atoms, 48 k-points): from 6 s (bands at 6 k-points) to 26 s (bands at 101 k-points) on 16 vCPUs (AMD EPYC), summing to 56 s.", "Gaussian-process model of a hybrid's correction to the bands, 3 runs: 1 to 2 s each on 4 vCPUs (AMD EPYC), summing to 4 s.", "HSE06+SOC single point with band energies, 2 runs (14 atoms, 18 k-points, light settings): 1.9 min (bands at 13 k-points) and 2.8 min (bands at 18 k-points) on 16 vCPUs (AMD EPYC).", "BoltzTraP2, band interpolation and Boltzmann transport (14 atoms, 11 bands, 109 irreducible k-points): 5 s on 4 vCPUs (AMD EPYC).", "BoltzTraP2, band interpolation and search for valleys (14 atoms, 11 bands, 109 irreducible k-points): 2 s on 4 vCPUs (AMD EPYC).", "Together these used 91 vCPU-minutes."]}}